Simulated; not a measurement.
{"property": "binding energies and charge levels of a defect pair", "host": "wurtzite GaN", "formula": "GaN", "space_group": "P6_3mc", "defect": "Be on a site of Ga next to Si on a site of Ga", "symbol": "Be_Ga–Si_Ga", "method": "The defects' values and the gaps are calculated by DFT, and not measured. The main ones are the hybrid HSE06's, with r²SCAN's beside them where those were obtained. The program is the DFT code, a plane-wave PAW code, at 420 eV, with one mean-value k-point in each supercell. In every functional the cell is held at r²SCAN's lattice, and the host's sites and the distances between them are r²SCAN's. At each charge r²SCAN relaxed many starts in the small cell (sites, bonds made or broken, spins and random moves), and the best of those in the main cell. HSE06 then relaxed the best few at the charges that might be stable, with further starts where a carrier might settle on one atom. Charged cells have Kumagai and Oba's correction (Phys. Rev. B 89, 195205), by our own code, with the static permittivity. Band edges are the perfect crystal's in the same functional, a hybrid's from a coarse mesh plus r²SCAN's change to a fine one, and they aren't shifted to the measured gap. As a check of the size, r²SCAN's lowest structures were relaxed again in the large cell. There is no spin–orbit coupling, dispersion term or vibrational energy. Each run's spin is collinear and fixed. Open shells with no net spin were tried only on dangling bonds in a covalent crystal, or where some moments had turned over by themselves. Holes on separate anions were mostly tried only with parallel spins, so their net spin is undecided.", "known_error": "Against 60 measured levels of pairs, most of them in Si and none a deep one in an oxide, this method's HSE06 missed by 0.09 eV on average and by at most 0.42, so close levels or spins may be in the wrong order, and 14 of the 60 came out metastable or at or beyond a band's edge. Against 18 measured binding energies HSE06 missed by 0.21 eV on average and by at most 0.74, nearly always binding too strongly. Other functionals' values weren't checked against measurements. Levels in wide-gap oxides and nitrides are probably less sure, since they move with the share of exact exchange. The large cell moved about 95% of r²SCAN's levels and bindings by 0.09 eV or less, though it tends to move a layered host's further. Searching 61 defects again, with three times the random moves, found a lower state in HSE06 for 5 of them, by 0.2 to 0.5 eV, and at 7 of 183 stable charges.", "definitions": "The two parts are nearest neighbours of their kinds of site, and an interstitial lies beside its partner or on an atom beside it. A binding energy is the separate parts' energy less the pair's, so it's positive where they attract. At a fixed charge the parts share it in the cheapest way that their counted states allow, which may leave a hole (h⁺) or an electron (e⁻) to the crystal. At a given Fermi level each has its own stable charge, and electrons come and go at that level. A neutral defect is the lowest of its neutral state and its charged ones with their carriers given to the crystal, at the band's edge or self-trapped. Each charge has the lowest sites, shape and spin that were found for it, so a level may join states on unlike sites. Levels are thermodynamic. Stable charges, structures and unlabelled values are HSE06's. A level at or just beyond an edge is of a localised state, and may lie inside the real gap, above all where HSE06's is too narrow. Another functional's values are for the same charges, from its own valence band, and may lie outside its own gap. They're left out where no such state was obtained in it, or its lowest isn't counted. A state isn't counted if a carrier has over 30% of its weight spread on the far half of the atoms, so shallow, hydrogen-like levels are missing, and such a donor or acceptor shows as charged across the gap. Nor is one in which the host breaks down at an extreme charge, by joining its anions with more holes than the parts bring or by further atoms leaving their sites, though most that have a milder charge's shape do count, as do most pairs with v_O at +2. Such states weren't searched in full. A state's energy is its cell's less the perfect cell's, with its electrons exchanged at the valence band's top and no reservoir for its atoms. Its nearest atoms are in Å from its middle. An atom's moment is the spin in its share of the cell, which can be a neighbour's dangling bond's. A small v is a vacancy.", "notes_with_values_in_HSE06_unless_they_name_another_method": [], "band_gap_eV": {"HSE06": 3.2, "r2SCAN": 2.35}, "binding_energies": {"at_fixed_charge": [{"reaction": "Be_Ga(-1) + Si_Ga(+1) → Be_Ga–Si_Ga(0)", "binding_eV": {"HSE06": 0.48, "r2SCAN": 0.47, "r2SCAN_in_the_large_cell": 0.47}}], "by_fermi_level_in_HSE06": [{"fermi_level": "the valence band's top", "reaction": "Be_Ga(0) + Si_Ga(+1) + e⁻ → Be_Ga–Si_Ga(0)", "binding_eV": {"HSE06": 0.07}}, {"fermi_level": "mid-gap", "reaction": "Be_Ga(-1) + Si_Ga(+1) → Be_Ga–Si_Ga(0)", "binding_eV": {"HSE06": 0.48}}, {"fermi_level": "the conduction band's bottom", "reaction": "Be_Ga(-1) + Si_Ga(+1) → Be_Ga–Si_Ga(0)", "binding_eV": {"HSE06": 0.48}}], "between_neutral_defects_in_HSE06": {"binding_eV": {"HSE06": 3.27}, "with_their_carriers_in_the_crystal": ["Si_Ga(+1)"]}, "further_apart_in_r2SCAN": {"charge": 0, "about": "Some pairings beyond nearest neighbours, on the nearest pair's kinds of site, each relaxed once at its spin, with no search. A negative energy means that it's bound more strongly.", "pairings": [{"sites_apart_Å": 4.5, "energy_above_the_nearest_pair_eV": {"r2SCAN": 0.11}}, {"sites_apart_Å": 4.5, "energy_above_the_nearest_pair_eV": {"r2SCAN": 0.12}}]}}, "stable_charges_in_HSE06": [0], "charge_transition_levels": [], "parts_alone": {"Be_Ga": {"stable_charges_in_HSE06": [0, -1], "charge_transition_levels": [{"transition": "(0/-1)", "above_valence_band_eV": {"HSE06": 0.41, "r2SCAN": -0.09}, "below_conduction_band_in_HSE06_eV": 2.79}]}, "Si_Ga": {"stable_charges_in_HSE06": [1], "charge_transition_levels": []}}, "states": [{"method": "HSE06", "charge": 1, "stable_for_fermi_levels_eV": null, "net_spin_μB": 1, "structure": "One Si lies on a 4-fold site of Ga, with 4 N at 1.78 to 1.80 Å. One Be lies 0.45 Å from a 4-fold site of Ga, with 3 N at 1.68 to 1.78 Å. Those two atoms are 2.92 Å apart. Its largest moments, in μB, are 0.80 on N.", "energy_eV": {"HSE06": 6835.962}, "of_which_Kumagai_Oba_correction_eV": 0.043}, {"method": "HSE06", "charge": 0, "stable_for_fermi_levels_eV": [0.0, 3.2], "net_spin_μB": 0, "structure": "One Si lies on a 4-fold site of Ga, with 4 N at 1.75 to 1.81 Å. One Be lies on a 4-fold site of Ga, with 4 N at 1.77 to 2.02 Å. Those two atoms are 3.18 Å apart.", "energy_eV": {"HSE06": 6835.891}, "of_which_Kumagai_Oba_correction_eV": 0, "nearest_atoms": ["Si 0.77 -0.44 1.32", "Be -0.77 0.44 -1.32", "N -0.65 0.38 0.70", "N 0.69 -0.40 -1.87", "N 2.25 0.38 0.76", "N 0.80 -2.14 0.76", "N -2.27 -0.40 -1.84", "N -0.79 2.17 -1.84", "N 0.80 -0.46 3.12"]}], "search": {"charges_tried": [-2, -1, 0, 1, 2], "r2SCAN_relaxations_in_the_small_cell": 237, "r2SCAN_relaxations_in_the_main_cell": 11, "HSE06_relaxations": 3}, "host_crystal": {"lattice": "relaxed in r²SCAN", "primitive_cell_Å": ["3.1830 0.0000 0.0000", "-1.5915 2.7566 0.0000", "0.0000 0.0000 5.1833"], "atoms_Å": ["Ga 0.0000 1.8377 0.0001", "Ga 1.5915 0.9189 2.5917", "N 0.0000 1.8377 1.9530", "N 1.5915 0.9189 4.5447"], "static_permittivity_in_r2SCAN_xx_yy_zz": [9.6, 9.6, 10.6], "supercells": {"small": {"atoms": 72, "nearest_image_Å": 9.9}, "main": {"atoms": 156, "nearest_image_Å": 12.6, "matrix": [[3, -1, 1], [-2, -3, 2], [1, -2, -2]], "k_point": [0.23, 0.27, 0.25]}, "large": {"atoms": 312, "nearest_image_Å": 16.4}}}, "run_times": ["search of many r²SCAN relaxations, four at a time, in the small cell, 9 runs (72 atoms): 598 to 1,096 s each on 16 vCPUs (AMD EPYC).", "r²SCAN relaxation, in the main cell, 16 runs: 49 to 175 s each on 8 vCPUs (AMD EPYC).", "HSE06 band edges, in the primitive cell (4 atoms): 11 s on 32 vCPUs (AMD EPYC).", "r²SCAN band edges, in the primitive cell, 2 runs (4 atoms): 6 to 9 s each on 32 vCPUs (AMD EPYC).", "HSE06 relaxation, in the main cell, 4 runs: 6 to 28 s each on one H100.", "r²SCAN relaxation, in the large cell: 58 s on 32 vCPUs (AMD EPYC).", "r²SCAN relaxation, in the large cell, 2 runs: 6 to 15 s each on one H100."]}